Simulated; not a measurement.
{"formula": "Y2Cu2O5", "space_group": "C2/m", "property": "Bader charges", "method": {"name": "r²SCAN+U (U = 3 eV on Cu), with Bader's analysis of the density", "program": "our DFT code", "known_error": "In our tests on over 100 crystals, our DFT code's and VASP's mean charges of an element differed by 0.01 e in the median, and by about 0.3 e at most, in perchlorates, where our DFT code's match a calculation with all the electrons."}, "notes": ["A Bader charge is not an oxidation state: in a salt it's usually smaller, and in an alloy it also counts how the atoms share the space.", "Our own script averages the atoms' charges, and gives any maximum of the density on a bond between two like atoms of a non-metal or metalloid to those atoms.", "The remaining notes are on the crystal's structure and ground state.", "In our tests on ten oxides and oxychlorides of divalent Cu, the gap in r²SCAN with a U missed measured ones by 0.4 eV on average, and was from 1.0 too narrow to 0.4 too wide.", "r²SCAN+U can choose the wrong magnetic order, or give one to a crystal that really has none."], "structure": {"cell": {"a": 12.291, "b": 3.897, "c": 4.915, "beta": 111.65}, "sites": [["Y", "4i", 0.382, 0, 0.0991], ["Cu", "4i", 0.1053, 0, 0.3983], ["O", "2a", 0, 0, 0], ["O", "4i", 0.1903, 0, 0.8052], ["O", "4i", 0.4092, 0, 0.6243]], "relaxed_in": "r²SCAN+U (U = 3 eV on Cu)", "starting_structure": "a calculated one from the Alexandria database"}, "values": {"mean_charges_e": {"Y": 2.24, "Cu": 1.06, "O": -1.32}, "mean_basin_volumes_Å3": {"Y": 12.1, "Cu": 11.2, "O": 12.6}}, "ground_state": {"method": "r²SCAN+U", "program": "our DFT code", "energy_above_hull_meV_per_atom": 69, "magnetic_order": "antiferromagnetic"}, "notes_on_the_results": {"notes": ["The remaining notes are on the crystal's structure and ground state.", "Another structure of this formula, a measured one (COD 1539599) in space group Pna2_1, lies 49 meV per atom below the crystal."]}, "run_times": {"this_property": ["Our DFT code, r²SCAN+U single point with Bader charges (18 atoms, 180 k-points, spin-polarised): 41 s on 16 vCPUs (AMD EPYC)."]}}